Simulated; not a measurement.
{"material": "amorphous Ge₂₇Sb₁₁As₉Se₅₃", "family": "chalcogenide glasses", "design": {"Ge": 27, "As": 9, "Sb": 11, "Si": 0, "Ga": 0, "chalcogens": {"Se": 100}}, "nominal_atomic_percent": {"Ge": 27, "Sb": 11, "As": 9, "Se": 53.0}, "method": "A learned potential (a NEP fitted to r²SCAN-D3) cooled 16 melts of about 400 atoms from 1400 K at 0.5 K/ps in LAMMPS. The melts were cooled under 0.1 GPa, which was then released. The densities and neighbours are the potential's, at 300 K, over the 16 that stayed amorphous. The mean coordination counts an atom's neighbours, which lie within 1.18 times the sum of the covalent radii. The neighbours are counted in the same way. The rest are means over small cells, which the potential quenched faster. r²SCAN-D3 in the DFT code relaxed the atoms without spin, in a cell whose volume the potential had set, and HSE06 was run on the result. A gap lies between a cell's highest filled and lowest empty levels at Γ. The gap without tail states leaves about four orbitals per hundred atoms out of each band. The formation energy is from the elements' crystals, with no correction. The quench is many orders of magnitude faster than any real melt's, and the glass has no hydrogen or pores, so a deposited film may be denser or lighter. This composition may crystallise or unmix when it is really melted. In tests r²SCAN-D3 lowered the potential's resting cells by 20 to 75 meV/atom, so the potential's structures are approximate.", "check_against_measurements": {"summary": "This method's density was compared with 44 bulk chalcogenide glasses. It was 5% low on average and 12% low at worst, and a change between any two was off by 4.4% (root mean square). Between like glasses of one series it did no better than keeping the volume of an atom constant. The error follows the composition, for a reason that is unchecked. Ge–As–Se glasses with at most 25% Ge and at least 60% Se were 6 to 10% too light and GeS₂ 12%, while selenides with 33 to 40% Ge were within 2%, glasses with Ga within about 3%, and tellurides 0 to 5% too light. The number density is the same quantity over the known mean mass, so it has the same errors. No deposited film was compared, and nor was any gap, formation energy or coordination number.", "properties": {"density": {"bar": "met", "least_change_taken_as_resolved": "13%"}, "number density": {"bar": "met", "least_change_taken_as_resolved": "13%"}}}, "density_g_per_cm3": {"mean": 4.632, "standard_error": 0.007}, "atoms_per_nm3": {"mean": 34.181, "standard_error": 0.05}, "mean_coordination": {"mean": 2.797, "standard_error": 0.006}, "formation_energy_ev_per_atom": {"mean": -0.136, "standard_error": 0.004}, "r2scan_gap_ev": {"mean": 0.764, "standard_error": 0.069}, "r2scan_gap_without_tail_states_ev": {"mean": 1.505, "standard_error": 0.044}, "hse06_gap_ev": {"mean": 1.089, "standard_error": 0.069}, "hse06_gap_without_tail_states_ev": {"mean": 1.928, "standard_error": 0.048}, "each_glass_density_g_per_cm3": [4.612, 4.592, 4.593, 4.617, 4.608, 4.631, 4.649, 4.63, 4.648, 4.665, 4.691, 4.647, 4.64, 4.62, 4.658, 4.607], "neighbours": {"As": {"As": {"number": 0.875, "distance_angstrom": 2.507}, "Ge": {"number": 1.087, "distance_angstrom": 2.499}, "Sb": {"number": 0.41, "distance_angstrom": 2.738}, "Se": {"number": 0.748, "distance_angstrom": 2.438}}, "Ge": {"As": {"number": 0.362, "distance_angstrom": 2.499}, "Ge": {"number": 0.27, "distance_angstrom": 2.543}, "Sb": {"number": 0.083, "distance_angstrom": 2.745}, "Se": {"number": 3.049, "distance_angstrom": 2.437}}, "Sb": {"As": {"number": 0.335, "distance_angstrom": 2.738}, "Ge": {"number": 0.205, "distance_angstrom": 2.745}, "Sb": {"number": 0.125, "distance_angstrom": 2.977}, "Se": {"number": 2.439, "distance_angstrom": 2.678}}, "Se": {"As": {"number": 0.127, "distance_angstrom": 2.438}, "Ge": {"number": 1.553, "distance_angstrom": 2.437}, "Sb": {"number": 0.506, "distance_angstrom": 2.678}}}, "small_cells": {"asked": 6, "relaxed": 6, "with_hse06": 6, "whose_relaxation_ended_early": 0, "with_crystalline_order": 0}, "run_times": ["a learned potential's quench at 0.5 K/ps in LAMMPS, 4 melts to a run, 4 runs (400 atoms): 6,026 to 7,095 s each on 4 vCPUs (AMD EPYC).", "a learned potential's quench of 6 small cells in LAMMPS (81 atoms): 502 s on 4 vCPUs (AMD EPYC).", "r²SCAN-D3 relaxation, 6 runs (79 to 81 atoms): 149 to 314 s each on 16 vCPUs (AMD EPYC).", "r²SCAN-D3 single point, 6 runs (79 to 81 atoms): 11 to 24 s each on 16 vCPUs (AMD EPYC, Intel Xeon).", "HSE06 single point, 6 runs (79 to 81 atoms): 29 to 52 s each on 16 vCPUs (AMD EPYC, Intel Xeon)."]}